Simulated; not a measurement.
{"film": "amorphous Ga–Zn oxide (Ga:Zn = 1:5)", "defect": "one added F", "series": "Added F atoms in amorphous Ga–Zn oxide (Ga:Zn = 1:5), from site to site", "method": "Plane-wave PAW DFT in our DFT code, at the one k-point (¼, ¼, ¼) and at the film's own fixed lattice. r²SCAN found the structures, with the middle of a smooth cutoff at 330 eV in the searches and then at 540 eV. HSE06, DD-PBE0 and HISS are single points at those structures, at 510 eV. DD-PBE0 has 1/ε∞ = 0.288 of exact exchange, by the film's calculated ε∞, and HISS is a double range-separated hybrid. An even number of electrons was relaxed without spin, and then tested for a lower magnetic state in r²SCAN, but not in the hybrids. \"HSE06, relaxed\" is no single point, but has each structure converged again in HSE06. At each charge DFT relaxed starting structures about the site. Where a first round of those gave a form of the wanted sort, with an even number of electrons, a learned potential proposed more. The lowest form of that sort was taken, which needn't be the lowest in the cell. Where hops were searched, it then settled, step by step, into any lower minimum that it reaches with its charge kept, either over less than 0.2 eV or, if that minimum is no hop away, by a way no higher than its lowest hop. The film wasn't annealed about it. Only the ion F⁻ was searched, between the film's atoms or in the place of an O that it pushes out. The first starts lay within about 3.5 Å of the chosen O, and were followed wherever they relaxed to. A formation energy has the Fermi level at the same method's conduction edge, counts F from ½F₂ at rest, and has Kumagai and Oba's correction for a charge's images. The edges are from a 2×2×2 mesh through Γ. Electrons that spread over more than a quarter of the atoms are the band's, and give no value. Atoms' charges and spins, lengths and harmonic wavenumbers are r²SCAN's, the last with all but the defect's own atoms held. A free energy adds the ideal gases, those atoms' modes and an O₂'s spin states, less the chosen O's three modes for each O of the film that those atoms include or replace, and no other change in the film's vibrations or edges. To see whether the glass itself had relaxed, each of r²SCAN's forms was undone and relaxed, which can miss a gain. A form one hop away wasn't, and may include one. It's the end of a hop that was recorded, and others may end lower. In, Ga and Zn count as bonded to O, F or N within 2.65, 2.35 and 2.5 Å, and to Cl within 0.35 more. Two anions are bonded within 2.1 Å, or 2.3 with Cl. A metal's count of O leaves out an added O₂. Its bond to O is broken or made if it passes that length by 0.15 Å on both sides. Coordinates are in Å from the middle of the defect's anions, or from the O that has most of a lone hole, as are a form's distances to the chosen site and to other forms. The film's change leaves out any atom that is added or taken out, with its bonds.", "film's_making": "The film is modelled by 7 cubic, periodic and stoichiometric cells of 150 atoms, with no surface and no hydrogen of their own. A learned potential cooled each from a melt, at 30 K/ps from 1,900 to 700 K, at no pressure. Most compositions were cooled more slowly, but those like this one then tend to crystallise. 1 more of this film's cells was dropped for beginning to crystallise. r²SCAN relaxed the cells to zero pressure, though a cube keeps a shear stress of about 1 GPa, and aged them: it put a vacancy (neutral, and +2) or a proton at each O, or a hydride beside each metal atom, relaxed, undid that and relaxed again, and kept any form that was over 0.04 eV lower with no O–O or metal–metal bond. A wider search can still find lower ones. A sputtered or ALD film isn't made so, and its structure may differ.", "known_errors": "At 30 sites of ten such defects in three compositions, r²SCAN's search was repeated with up to twice the starts and other random shakes. Of their 55 forms, 51 kept their energy within 0.05 eV. The other four differed by 0.3 to 0.5 eV (20 to 35% of r²SCAN's mean gap), two each way, so a search can miss a lower form. In cells four times as large, relaxed again in r²SCAN at the lower cutoff and with no new search, 55 formation energies moved by 0.13 eV, and 39 levels by 0.12 (root mean squares; both about 9% of that gap). Those of charged added O, of two holes and of two trapped electrons moved by up to 0.5. At the same structures, 16 r²SCAN levels differed in VASP by 0.04 eV, and 47 formation energies by 0.08 (root mean squares; 3 and 6% of that gap).", "lab_check": "No energy or level of this defect in an amorphous film was compared with a measurement, so those and their trends with composition are unchecked. In crystals, the enthalpies of making ZnF₂ and GaF₃ from their metals' oxides and F₂, with O₂ given off, were compared with measured ones, at 298 K and with r²SCAN's harmonic modes. HSE06's were 2.5% off (0.05 eV for each F; a root mean square), within our bar of 0.2 eV, r²SCAN's and DD-PBE0's 3%, and HISS's 6%. HSE06's gap of amorphous InGaZnO₄ is 21% under measured ones, and DD-PBE0's and HISS's are 8 to 9% over.", "cell": {"atoms": "Ga12 Zn60 O78", "side_Å": 12.34, "film's_density_g/cm³": 5.27}, "site": "cell 5, site 116, an O that was chosen at random, apart from its cell's others", "cell's_gap_eV": {"r²SCAN": 1.3, "HSE06": 2.52, "DD-PBE0": 3.59, "HISS": 3.4, "HSE06, relaxed": 2.54}, "calculated_static_permittivity_in_the_correction": 11.1, "charges": [{"charge": "−1", "starting_structures": "45", "it_is": "a fluoride ion", "its_anions": [{"atom": "F", "its_metals_(and_how_many_O_each_has)": "Zn at 2.09 Å (3 O), Zn at 2.20 Å (4 O), Zn at 2.31 Å (4 O), Zn at 2.42 Å (4 O)", "Bader_charge_e": -0.82}], "from_the_chosen_site_Å": 2.95, "film's_change": {"furthest_move": "Zn by 0.54 Å", "move_over_0.5_Å": "2 Zn and 1 O", "bonds_broken": "1 Zn–O", "bonds_made": "1 Zn–O"}, "atoms_within_3.5_Å_xyz": "F 0.00 0.00 0.00; Zn 1.44 -0.15 -1.52; Zn -0.54 -1.90 0.97; Zn -1.28 -0.65 -1.81; Zn 1.17 0.38 2.09; O 0.65 2.19 1.44; O -0.65 -2.47 -0.87; Zn 0.56 2.63 -0.44; O 1.03 -1.58 2.05; O 2.23 1.52 -1.01; O 0.15 -0.05 -2.93; O -2.60 0.70 -1.22; Zn -2.79 0.71 0.67; O -2.38 -1.12 1.41; O 2.38 -1.70 -0.97; Zn 2.68 -1.92 0.90; O -0.37 2.64 -2.19; O -2.11 1.58 2.25; O 3.16 -0.02 1.49", "its_own_atoms'_wavenumbers_cm⁻¹": [279, 267, 188], "formation_energy_eV": {"r²SCAN": -3.6, "HSE06": -3.63, "DD-PBE0": -4.15, "HISS": -4.29, "HSE06, relaxed": -3.63}, "of_which_the_images'_correction_in_r²SCAN_eV": 0.12, "to_add_for_a_free_energy_eV": {"against": "1 bar of F₂", "100 °C": 0.31}}], "note_on_the_runs": "A run of rough relaxations has up to four, with the time of all and the steps of the longest.", "run_times": ["rough r²SCAN relaxations of a search, in our DFT code, 14 runs (150 to 151 atoms): 62 to 589 s each on 4 vCPUs (AMD EPYC, Intel Xeon).", "relaxations with a learned potential, and not DFT (151 atoms): 4 s on one shared H100.", "r²SCAN relaxation and single point, in our DFT code, 2 runs (150 to 151 atoms): 203 to 570 s each on 8 vCPUs (Intel Xeon).", "single points in HSE06, DD-PBE0, HISS, with the search for lower states, in our DFT code (151 atoms): 35 s on one H100.", "HSE06 relaxation and single point, in our DFT code (151 atoms): 20 s on one H100.", "r²SCAN force constants by finite differences, in our DFT code, 2 runs (150 to 151 atoms): 157 to 330 s each on 8 vCPUs (AMD EPYC, Intel Xeon).", "the molecule F₂ in each method, with its modes, in our DFT code (2 atoms): 238 s on 8 vCPUs (AMD EPYC 9755).", "single points in HSE06, DD-PBE0, HISS, with the search for lower states, in our DFT code (150 atoms): 496 s on 16 vCPUs (AMD EPYC).", "HSE06 relaxation and single point, in our DFT code (150 atoms): 290 s on 16 vCPUs (AMD EPYC).", "single points in r²SCAN, HSE06, DD-PBE0, HISS, with the search for lower states, in our DFT code (150 atoms): 4,962 s on 16 vCPUs (Intel Xeon).", "single points in HSE06, with the search for lower states, in our DFT code (150 atoms): 33 s on one H100."]}